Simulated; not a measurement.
{"formula": "Fe2NiRh", "space_group": "I4/mmm", "property": "magnetic ground state among collinear orders", "method": {"name": "r²SCAN", "program": "dft", "known_error": "On metals of V to Ni other than oxides and halides in our tests, it told rightly whether a magnet has a net moment or is an antiferromagnet in 82 of 96, made strong magnets' net moments 14% too large on average, and gave moments to 13 of 22 that have no magnetic order. Its competing phases and elements may have used any of our builds. Put on one zero, their energies agreed within 0.13 meV per atom in nine of ten, but about one magnetic run in fifty ended in another state."}, "notes": ["The moments are spins alone, and a site's is that within a sphere whose radius is about 0.4 of its atom's shortest bond.", "Moments that are too large can reverse the polarisation's sign, as they do in iron.", "r²SCAN puts the magnetic metals Cr, Fe and Co too low in energy beside many of their compounds, so one that has been made can seem unstable, most of all where that element is among its competing phases.", "In our tests r²SCAN made most magnetic metals' net moments too large, a few by over half. A weak moment can be several times too large, and even a large one may not be real."], "caution": "Some of these results are doubtful; see the notes after them.", "structure": {"cell": {"a": 3.843, "c": 6.749}, "sites": [["Fe", "4d", 0, 0.5, 0.25], ["Ni", "2a", 0, 0, 0], ["Rh", "2b", 0, 0, 0.5]], "relaxed_in": "r²SCAN", "starting_structure": "a calculated one from the Alexandria database"}, "values": {"magnetic_order": "ferromagnetic", "kind_of_order_is_decided_in_this_method": true, "net_moment_μB_per_formula_unit": 7.88, "magnetisation_T": 1.84, "site_moments_μB": {"Fe": 3.24, "Ni": 0.86, "Rh": 0.85}, "spin_polarisation_at_fermi_level_percent": -70, "list_of_orders": [{"order": "parallel spins", "energy_meV_per_magnetic_atom": 0}, {"order": "spins opposed in 1/4 of the Fe–Fe pairs at 2.72 Å and none at 3.36 Å", "energy_meV_per_magnetic_atom": 64}, {"order": "spins opposed in all of the Fe–Fe pairs at 2.72 Å and all at 3.36 Å", "energy_meV_per_magnetic_atom": 77}, {"order": "spins opposed in half of the Fe–Fe pairs at 2.72 Å and none at 3.36 Å", "energy_meV_per_magnetic_atom": 77}]}, "ground_state": {"method": "r²SCAN", "program": "dft", "energy_above_hull_meV_per_atom": 72}, "notes_on_the_results": {"notes": ["By their coarse meshes of k-points, the list's energies can be several meV off.", "The polarisation is averaged over about 0.1 eV, and is negative since it favours the minority spin.", "This is the lowest state found from 11 collinear starts. The list's distances and energies, per Fe or Ni atom, are from rougher runs with fewer k-points, on the structure relaxed from parallel spins. With the two compared states relaxed and with the full k-points, the best other state of short period (spins opposed in all of the pairs at 2.72 Å and all at 3.36 Å) lies 70 meV per Fe or Ni atom higher. An order that turns over less often, as with two layers up and two down, or unevenly, as with one spin in four, lies closer to parallel spins, at +64 meV per Fe or Ni atom in the rougher runs, but isn't counted as the best other state. The list leaves out further states, from +113 up.", "The ground state leaves out spin–orbit coupling, which is strong on Rh, and can change or remove the moments, and with them the order and any gap."]}}